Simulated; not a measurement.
{"formula": "NaLa6OsI12", "space_group": "R-3", "property": "lattice thermal conductivity", "of": {"temperature_K": 600}, "method": {"name": "the phonons' Boltzmann equation with three-phonon, four-phonon and isotope scattering but none by spins, and wave-like tunnelling between branches, on forces from r²SCAN+rVV10", "program": "The DFT code, phono3py 4.13 and FourPhonon 1.3, with our own scripts for the force constants", "known_error": "In our tests near 300 K, some in PBEsol, crystals that were too anharmonic for this method or had imaginary modes came out at 0.3 to 4 times the measured value."}, "notes": ["The forces are those of the antiferromagnetic state that was calculated, at 0 K. Heat that the spins carry is left out, and so is their scattering of phonons. That scattering would lower the lattice's part, above all where the spins are disordered. In our test at 300 K, MnF₂, MnO and MnTe, and NiO and Fe₂O₃ with a U, came out at 0.7 to 1.4 times their measured conductivities, but Cr₂O₃ at 3.4 times.", "An element's sites are numbered in the order in which the structure lists them.", "Wavevectors q are in the reciprocal axes of the conventional cell.", "The values leave out spin–orbit coupling.", "The remaining notes are on the crystal's structure and ground state.", "With spin–orbit coupling a gap in r²SCAN+rVV10 is usually too narrow, so it needn't be nearer the real one than the gap without.", "r²SCAN+rVV10 can choose the wrong magnetic order, or give one to a crystal that really has none."], "caution": "Some of these results are doubtful; see the notes after them.", "values": {"conductivity_W_per_m_K": null}, "structure": {"cell": {"a": 16.133, "c": 11}, "sites": [["Na", "3a", 0, 0, 0], ["La", "18f", 0.0455, 0.1621, 0.3481], ["Os", "3b", 0, 0, 0.5], ["I", "18f", 0.0196, 0.5883, 0.1653], ["I", "18f", 0.0515, 0.1829, 0.8368]], "relaxed_in": "r²SCAN+rVV10", "starting_structure": "a measured one from the Crystallography Open Database"}, "ground_state": {"method": "r²SCAN+rVV10", "program": "dft", "energy_above_hull_meV_per_atom": 0, "magnetic_order": "antiferromagnetic"}, "notes_on_the_results": {"notes": ["The conductivity isn't settled, since in displacements as large as thermal motion's at 600 K the cubic forces are 30.7% of the harmonic ones, and we trust force constants of the lattice at rest only up to 30%. The fitted force constants give no imaginary phonon.", "Its phonons' widths are on average 8.2% of their frequencies, where we trust this perturbation theory only up to 8%. Without four-phonon scattering, whose calculated rates are unsure once they are so high, the mean width would be 4.0%. The solution itself came to 0.31 W/(m K), as a mean over directions. That and the figures below may be far off, and count as no values. In our tests, crystals that were too anharmonic mostly came out at 0.4 to 0.9 times their measured conductivities, but CuI at 4 times. The force constants were fitted to the forces in 36 randomly displaced supercells, without the long-range forces of Born charges, which couldn't be calculated.", "By direction, the solution came to 0.31 W/(m K) in the plane of a and b, and 0.29 along c.", "The heat capacity is 1.00 MJ/(m³ K). In displacements as large as classical thermal motion's, the cubic forces are 31% of the harmonic ones. The strongest bonds set that figure, which says little of a loosely held atom. Over all the modes, most of which carry little heat, the phonons' widths are on average 8.2% of their frequencies, and would be 4.0% without four-phonon scattering. Four-phonon collisions make 24% of the scattering of those that carry the heat.", "Half of the heat is carried by phonons below 15 cm⁻¹, and nine tenths below 61, in a spectrum that reaches 164. Half is carried by free paths of over 15 nm, in modes that hold 0.48% of the heat capacity. Half is carried by phonons that are faster than 1.3 km/s, and half by those that live longer than 9.4 ps. These medians follow whichever modes still carry the heat, so more scattering can raise them.", "By frequency, in steps of 10 cm⁻¹ from zero, the shares of the heat are 22, 48, 13, 3, 2, 2, 1, 2, 1 and 2%, with 5% above 100. By branch, counted from the lowest at each wavevector, the first 6 carry 34, 28, 20, 1, 1 and 1%, and the other 54 together 16%.", "These are the 8 modes with the largest shares of the heat on this mesh of 375 wavevectors, each with its number of equivalent wavevectors, its frequency, speed and lifetime, and their joint share: branch 3 at q = (1/5, 0, 0), ×6, 12 cm⁻¹, 2.5 km/s, 19 ps, 7.1%; branch 1 at q = (1/5, 0, 0), ×6, 6 cm⁻¹, 1.7 km/s, 38 ps, 6.8%; branch 2 at q = (1/5, 0, 0), ×6, 7 cm⁻¹, 1.9 km/s, 26 ps, 5.8%; branch 1 at q = (0, 1/5, 1/5), ×6, 10 cm⁻¹, 1.3 km/s, 26 ps, 3.2%; branch 2 at q = (1/5, 0, 1/5), ×6, 10 cm⁻¹, 1.4 km/s, 25 ps, 3.1%; branch 3 at q = (0, 1/5, 1/5), ×6, 17 cm⁻¹, 2.0 km/s, 8.0 ps, 2.3%; branch 3 at q = (0, 0, 1/5), ×2, 13 cm⁻¹, 2.0 km/s, 17 ps, 2.1%; branch 2 at q = (0, 1/5, 1/5), ×6, 13 cm⁻¹, 1.7 km/s, 11 ps, 2.1%. The modes nearest Γ also stand for the longer waves that the mesh misses, so their shares, and those of the lowest frequencies, depend on the mesh. The four-phonon rates are sampled at random, so the lifetime and share of a mode that is scattered mostly that way can be far off.", "It would be 27% higher without four-phonon scattering, the same with one isotope of each element, and the same by relaxation times. Tunnelling between modes gives 35% of it, or 0.11 W/(m K), which is left out of the shares of the heat above. Our own correction for the longest sound waves, which phono3py's mesh samples poorly, gives 10% of the conductivity. In grains of 100 nm, whose walls scatter every phonon, it is 0.27 W/(m K), or 87% as much. That includes 0.11 W/(m K) of tunnelling, which was calculated again with the walls' scattering added to the modes' widths. Of the heat in those grains, tunnelling aside, half is carried below 17 cm⁻¹ and nine tenths below 79, and the lowest three branches carry 77%. With tunnelling, the conductivity within such a grain is 0.28 W/(m K) along a, 0.28 along b and 0.26 along c. Tunnelling isn't calculated again for the mean values without four-phonon scattering and with one isotope of each element, but is held at 0.11 W/(m K).", "By the fitted force constants, the lowest optical mode at Γ is 28 cm⁻¹, with 100% of its kinetic energy on I (99% on I1); and the lowest mode of the waves that double the cell, at q = (1/2, 0, 1/2), is 18 cm⁻¹, moving the atoms mostly perpendicular to c, with 50% of its kinetic energy on I (29% on I1 and 21% on I2), 40% on La and 10% on Os. Under 40 cm⁻¹ the fit can be off by tens of cm⁻¹, and can hide a weak instability. A mode can be low because its atoms are heavy, so these shares needn't show which atom is held most loosely.", "At 600 K its phonons are strongly damped. Heat then also shifts their frequencies, which is left out, and can change the value by a third or more.", "A separate calculation of its harmonic spectrum, by frozen waves, found no imaginary mode at its own wavevectors.", "The remaining notes are on the crystal's structure and ground state.", "The ground state's band edges weren't searched for again with spin–orbit coupling, so its gap with that may be too wide.", "Where a spin is spread over several atoms, as here, the gap in r²SCAN+rVV10 was typically about half of HSE06's in our tests."]}, "run_times": {"this_property": ["Drawing of randomly displaced supercells: 3 s on 4 vCPUs (AMD EPYC).", "r²SCAN+rVV10 single point, 34 runs (spin-polarised): from 50 s (120 atoms, 1 k-point) to 8.2 min (200 atoms, 1 k-point) on 16 vCPUs, summing to 2.6 h.", "r²SCAN+rVV10 single point, 6 runs (200 atoms, spin-polarised): from 6.1 min (2 k-points) to 14 min (4 k-points) on 32 vCPUs (Intel Xeon), summing to 58 min.", "PBEsol+U single point, 5 runs (40 atoms, spin-polarised): from 10 s (9 k-points) to 41 s (32 k-points) on 16 vCPUs, summing to 2.4 min.", "PBEsol+U search for the lowest filling of the orbitals (40 atoms, 4 k-points, spin-polarised, light settings): 2.3 min on 4 vCPUs (Intel Xeon).", "PBEsol+U relaxation, 2 runs (40 atoms, spin-polarised): 36 s (32 k-points, 2 steps) and 50 s (3×3×3 k-mesh, 6 steps) on 16 vCPUs (AMD EPYC).", "PBEsol+U single point with band energies, 4 runs (40 atoms, 32 k-points, spin-polarised): from 27 s (bands at 7 k-points) to 3.4 min (bands at 59 k-points) on 16 vCPUs, summing to 5.9 min.", "PBEsol+U DFPT permittivity and Born charges with their ground state (40 atoms, 32 k-points, spin-polarised): 1.9 h on 32 vCPUs (Intel Xeon).", "phono3py and FourPhonon, phonon Boltzmann transport with three-phonon scattering and randomly sampled four-phonon processes, after a fit of force constants to given forces (20 atoms, 375 three-phonon q-points): 3.5 min on 16 vCPUs (Intel Xeon).", "Together these used 135 vCPU-hours."]}}